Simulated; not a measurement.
{"formula": "BiZnO3", "space_group": "R3", "property": "surface energy and band edges", "of": {"face": "(1 0 -1 4)", "terminations": ["O, with 2 O at 1.04 Å beneath it as cut", "O, with O at 0.73 Å beneath it as cut"]}, "method": {"name": "r²SCAN on a slab", "program": "dft"}, "notes": ["The cut isn't flat, but goes round some atoms.", "The cut breaks 13.5 Zn–O (2.02 to 2.26 Å) and 4.5 Bi–O (2.15 to 2.45 Å) bonds per nm², for the two new faces together.", "The slab's two sides differ, so its energy and stress are their means, and any pair of numbers is in the order of the terminations.", "The slab is bare and stoichiometric. A learned potential (PET-OMat) chose its cut.", "The values leave out spin–orbit coupling.", "The remaining notes are on the crystal's structure and ground state.", "The gap of an oxide of Zn, Cd, In or tetravalent Sn in r²SCAN is often half the real one."], "caution": "Some of these results are doubtful; see the notes after them.", "structure": {"cell": {"a": 5.568, "c": 14.167}, "sites": [["Bi", "3a", 0, 0, 0], ["Bi", "3a", 0, 0, 0.2759], ["Zn", "3a", 0, 0, 0.4895], ["Zn", "3a", 0, 0, 0.771], ["O", "9b", 0.0138, 0.3126, 0.8756], ["O", "9b", 0.0292, 0.6181, 0.0458]], "relaxed_in": "r²SCAN", "starting_structure": "a calculated one from the Alexandria database", "slab": {"atoms": 60, "thickness_A": 17.1, "surface_cell": {"a": 5.57, "b": 7.98, "gamma": 90.0}}}, "values": {"mean_surface_energy_J_per_m2": null, "ionisation_energy_eV": null, "electron_affinity_eV": null}, "ground_state": {"method": "r²SCAN", "program": "dft", "energy_above_hull_meV_per_atom": 116, "magnetic_order": "none"}, "notes_on_the_results": {"notes": ["As cut, the slab has an electric field inside, from a polar cut or from charge that passes between its sides, and it wasn't relaxed. Another termination of this face needn't have one. Such a field tilts a slab's levels, and makes its energy depend on its thickness. So its figures are unreliable, and none is given as a value.", "The remaining notes are on the crystal's structure and ground state.", "Another structure of this formula, one from the Materials Project in space group P2_1/c, lies 21 meV per atom below the crystal."], "on_the_method": {"known_error": "None applies, since it gives no value."}}, "run_times": {"this_property": ["The learned potential PET-OMat, first guess at the structure, which DFT may not use (10 atoms): 9 s on 4 vCPUs (Intel Xeon).", "The learned potential PET-OMat, screening and relaxations of candidate slabs, 5 runs (at most 128 atoms): from 1.8 min (1 face) to 7.0 min (15 faces) on 16 vCPUs, summing to 18 min.", "r²SCAN single point, 14 runs: from 14 s (30 atoms, 16 k-points, cell with vacuum) to 3.6 min (80 atoms, 60 k-points, cell with vacuum) on 16 vCPUs, summing to 22 min.", "r²SCAN single point (10 atoms, 240 k-points): 25 s on 4 vCPUs (AMD EPYC).", "r²SCAN single point, 6 runs: from 16 s (10 atoms, 288 k-points) to 7.2 min (10 atoms, 1,500 k-points) on 4 vCPUs, summing to 10 min.", "r²SCAN relaxation in a fixed cell (30 atoms, 16 k-points, cell with vacuum, 7 steps): 5 s on one H100 GPU.", "r²SCAN relaxation in a fixed cell, 2 runs (50 atoms, cell with vacuum): 47 s (16 k-points, 8 steps) and 2.2 min (49 k-points, 4 steps) on 16 vCPUs (AMD EPYC).", "HSE06 single point with band energies (10 atoms, 5×5×5 k-mesh, bands at 2 k-points): 28 s on 16 vCPUs (AMD EPYC).", "r²SCAN single point with band energies, 2 runs (10 atoms, bands at 1 k-point): 8 s (5×5×5 k-mesh) and 11 s (196 k-points) on 4 vCPUs (AMD EPYC).", "HSE06 single point (30 atoms, 16 k-points, cell with vacuum): 1.7 min on 16 vCPUs (AMD EPYC).", "Together these used 13 vCPU-hours and 5 s of an H100.", "These runs were for 5 cuts of its faces together."]}}